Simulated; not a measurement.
{"formula": "C12H18O4", "space_group": "P-1", "property": "spin–orbit splittings at the band edges", "method": {"name": "r²SCAN with spin–orbit coupling", "program": "dft", "known_error": "In our tests on 11 semiconductors with no atom heavier than tellurium, r²SCAN's split-off energies were typically 5% under the measured ones (in Carrier and Wei, arXiv:cond-mat/0403409), while its gaps are usually too narrow, and its spin splittings have had only one test against measurement (Sakano et al., arXiv:1205.3005)."}, "notes": ["The bands, and so the gap, were made self-consistent with spin–orbit coupling, with no atom moved.", "The crystal has an inversion, which with time reversal keeps every level twofold, so no band's spins are split.", "Coordinates of k are in the reciprocal axes of the conventional cell.", "The remaining notes are on the crystal's structure and ground state.", "In a crystal of molecules, the gap in r²SCAN+rVV10 was typically 35 to 45% narrower than by G₀W₀ in our tests."], "structure": {"cell": {"a": 6.586, "b": 9.582, "c": 9.763, "alpha": 101.14, "beta": 98.82, "gamma": 109.59}, "sites": [["C", "2i", 0.0381, 0.3817, 0.1655], ["C", "2i", 0.0325, 0.078, 0.3511], ["C", "2i", 0.0141, 0.7513, 0.9678], ["C", "2i", 0.0791, 0.1585, 0.233], ["C", "2i", 0.1166, 0.877, 0.8944], ["C", "2i", 0.181, 0.3393, 0.2798], ["C", "2i", 0.1991, 0.4142, 0.4358], ["C", "2i", 0.1959, 0.65, 0.8028], ["C", "2i", 0.3017, 0.8269, 0.8478], ["C", "2i", 0.3246, 0.5802, 0.8888], ["C", "2i", 0.4041, 0.8964, 0.7378], ["C", "2i", 0.4338, 0.8678, 0.317], ["H", "2i", 0.0714, 0.8842, 0.5857], ["H", "2i", 0.0491, 0.0462, 0.6942], ["H", "2i", 0.0412, 0.3758, 0.4668], ["H", "2i", 0.1176, 0.4979, 0.1551], ["H", "2i", 0.1352, 0.2427, 0.0002], ["H", "2i", 0.13, 0.7499, 0.0596], ["H", "2i", 0.1983, 0.1201, 0.1861], ["H", "2i", 0.1883, 0.1009, 0.4256], ["H", "2i", 0.1811, 0.9953, 0.9599], ["H", "2i", 0.1838, 0.6018, 0.6898], ["H", "2i", 0.2595, 0.5392, 0.4563], ["H", "2i", 0.3493, 0.3772, 0.2624], ["H", "2i", 0.3165, 0.387, 0.5073], ["H", "2i", 0.2781, 0.8781, 0.3314], ["H", "2i", 0.383, 0.4011, 0.8932], ["H", "2i", 0.4354, 0.8631, 0.9445], ["H", "2i", 0.4077, 0.7489, 0.2697], ["H", "2i", 0.4476, 0.0882, 0.5796], ["O", "2i", 0.2866, 0.4357, 0.8283], ["O", "2i", 0.4203, 0.827, 0.6248], ["O", "2i", 0.4806, 0.0497, 0.7831], ["O", "2i", 0.4535, 0.6513, 1.0066]], "relaxed_in": "r²SCAN+rVV10", "starting_structure": "a measured one from the Crystallography Open Database"}, "values": {"r²SCAN_gap_without_the_coupling_eV": 5.21, "r²SCAN_gap_with_the_coupling_eV": 5.21, "valence_top_at": "near k = (0.13, −0.17, 0.29)", "conduction_bottom_at": "near k = (0.25, 0, −0.33)", "valence_spin_splitting_meV": 0, "valence_spin_splitting_coefficient_α_eV_Å": 0, "conduction_spin_splitting_meV": 0, "conduction_spin_splitting_coefficient_α_eV_Å": 0}, "ground_state": {"method": "r²SCAN+rVV10", "program": "dft", "energy_above_hull_meV_per_atom": 130, "magnetic_order": "none"}, "notes_on_the_results": {"notes": ["Without the coupling, neither edge is a threefold level that lies clear of the other bands, so no split-off energy is given.", "The remaining notes are on the crystal's structure and ground state.", "Its volume ends 8% smaller and its cell's c ends 6% shorter than in the measured structure from which it began. The calculation leaves out thermal and zero-point expansion."]}, "run_times": {"this_property": ["r²SCAN single point, 2 runs (68 atoms): 11 s (24 k-points) and 25 s (72 k-points) on 16 vCPUs (Intel Xeon).", "r²SCAN single point with band energies, 2 runs (68 atoms, 24 k-points): 18 s (bands at 31 k-points) and 48 s (bands at 86 k-points) on 16 vCPUs (Intel Xeon).", "r²SCAN+SOC single point with band energies (68 atoms, 24 k-points, with a search for the band edges over many further k-points): 45 s on 16 vCPUs (Intel Xeon).", "Together these used 39 vCPU-minutes."]}}